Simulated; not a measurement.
{"formula": "FeIr3Zn2", "space_group": "Cmmm", "property": "magnetic moments under pressure", "method": {"name": "r²SCAN, from cells of slightly less and more volume with the shape and atoms relaxed, at 0 K", "program": "dft", "known_error": "In our tests of r²SCAN on three strongly magnetic metals, the net moment's fall with pressure was within 12% of the measured one in two of them, but three times too small in YFe₂, and in 29 crystals whose d ln m/d ln V was 1 or more, another meta-GGA found no magnetic order in half, and typically differed by a factor of two in the rest."}, "notes": ["The values leave out spin–orbit coupling.", "The remaining notes are on the crystal's structure and ground state.", "r²SCAN puts the magnetic metals Cr, Fe and Co too low in energy beside many of their compounds, so one that has been made can seem unstable, most of all where that element is among its competing phases.", "r²SCAN can give a metal moments that are too large, or that the real one lacks, and can choose the wrong order."], "caution": "The crystal's structure or ground state is in some doubt; see the notes after the results.", "values": {"log_moment_slope_with_log_volume": 0.59, "hydrostatic_bulk_modulus_GPa": 240}, "structure": {"cell": {"a": 4.238, "b": 12.738, "c": 5.994}, "sites": [["Fe", "4i", 0, 0.165, 0], ["Ir", "4k", 0, 0, 0.2494], ["Ir", "8n", 0, 0.3324, 0.2459], ["Zn", "2b", 0.5, 0, 0], ["Zn", "2c", 0.5, 0, 0.5], ["Zn", "4j", 0, 0.1671, 0.5]], "relaxed_in": "r²SCAN", "starting_structure": "a calculated one from the Alexandria database"}, "ground_state": {"method": "r²SCAN", "program": "dft", "energy_above_hull_meV_per_atom": 22, "magnetic_order": "antiferromagnetic", "kind_of_order_is_decided_in_this_method": false}, "notes_on_the_results": {"notes": ["With 2% less and more volume (steps of 0.02 in ln V), and the shape and atoms relaxed, in the same magnetic order, the pressure changes by +5.03 and −4.56 GPa, which is a bulk modulus of 240 GPa. Each 1% of volume changes a by 0.32%, b by 0.33% and c by 0.34%.", "The integral of the spin density's size, which is 0.77 μB per atom, changes by −1.17% when squeezed and by +1.17% when stretched, so d ln m/d ln V is 0.59.", "The remaining notes are on the crystal's structure and ground state.", "The magnetic order is undecided, since the lowest states are too close to rank with confidence."]}, "run_times": {"this_property": ["r²SCAN relaxation in a fixed cell, 8 runs (24 atoms, 288 k-points, spin-polarised): from 41 s (3 steps) to 3.4 min (2 steps) on 16 vCPUs, summing to 14 min."]}}